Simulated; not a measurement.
{"series": "Zr adatoms at steps of Au", "what_changes": "the step", "about": "These values are gathered from the members' own records, and the series may have further members that aren't given here. A pair of members is compared in the methods that have both. The methods disagree on it if two put it in opposite orders, each by more than any stated margin, and it's otherwise too close to tell if one is within that margin. Signs are counted likewise. A percentage is null where the mean size is within the margin. Agreement between methods doesn't show that they're right.", "quantities": [{"quantity": "adsorption energy at the step's foot, in eV", "methods_and_checks": ["Plane-wave PAW in the DFT code. Sites and paths were searched on a learned potential that was corrected to each member's first method, and were converged in every semilocal one, while any hybrid's values are single points. The steps lie only four to six rows apart, and wider terraces weren't tried. That, the slab's thinness and its k-mesh can each move a small value by a large part of itself. An adsorption energy is from the clean slab and the free atom, and is negative where the atom binds. Against 26 measured adsorption energies of metal atoms, nearly all on metals, r²SCAN+rVV10's median error is 26% (0.53 eV; always guessing the measured median gives 15%), and it binds too strongly in 21. That misses our mark of 10%."], "members": [{"member": "a close-packed step of Au(100)", "note": "Its own record lists a doubt, and the adatom is only metastable on the surface.", "r²SCAN+rVV10": -5.967, "PBEsol": -6.807}, {"member": "an A step (with a square microfacet) of Au(111)", "note": "Its own record lists a doubt, and the adatom is only metastable on the surface.", "r²SCAN+rVV10": -6.034}]}]}